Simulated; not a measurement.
{"formula": "Co3Pt", "space_group": "P6_3/mmc", "property": "phonon spectrum", "method": {"name": "harmonic phonons by finite displacements in r²SCAN", "program": "The DFT code for the forces and phonopy 4.13 for the interpolation, with our own scripts for the force constants and sums", "known_error": "In our tests on crystals that r²SCAN makes magnetic metals, the highest optical frequency at Γ, without any longitudinal shift, was typically 4% from the measured one and at worst 19% (12 crystals), but it gave a stable ferromagnet (hcp Co) a large imaginary mode in two programs."}, "notes": ["The force constants are from frozen waves at 4 distinct wavevectors, on a superlattice that is at least 8 Å across. One 10.5 Å across wasn't run, since it might have passed our limits on one calculation's memory, time or number of runs.", "The electrons are smeared by 0.15 eV, which weakens any anomaly that comes from the Fermi surface.", "On a superlattice under 10 Å across the displacements may be off by 5% or more, since it has few of the long waves on which they rest.", "The sums over the modes are given whether or not the crystal survives to each temperature, and leave out anharmonicity, thermal expansion, the electrons' part and the spins' part.", "The k-points can move a metal's low modes far: in our tests a denser mesh raised one by half in one metal, and made a large imaginary one real in another.", "An instability that the Fermi surface causes between the calculated wavevectors could be missed, as could a weak one to a uniform strain.", "The Debye temperature is that of a Debye spectrum with the same mean frequency, and can lie far from the usual one, which rests on the sound waves.", "The dispersion's lines are in the reciprocal axes of the conventional cell, and run from Γ up to the wave that doubles the primitive cell. A point with * is interpolated, which is least sure for the lowest branches, and can make a real mode imaginary. On a superlattice under 10 Å across, a low mode with * can be off by half or more, as one was in our test of HfVGe.", "The values leave out spin–orbit coupling.", "The remaining notes are on the crystal's structure and ground state.", "r²SCAN can give a metal moments that are too large, or that the real one lacks, and can choose the wrong order."], "values": {"has_imaginary_modes": false, "highest_frequency_cm-1": 278, "optical_frequencies_at_gamma_cm-1": [93, 93, 96, 163, 163, 175, 178, 178, 182, 187, 187, 231, 232, 239, 239, 244, 244, 245, 246, 264, 264], "frequencies_at_zone_boundary_cm-1": {"M": [67, 80, 92, 100, 131, 139, 154, 170, 175, 178, 181, 197, 201, 213, 216, 232, 233, 246, 248, 248, 248, 257, 261, 261], "L": [87, 87, 105, 105, 127, 127, 172, 172, 194, 194, 196, 196, 200, 200, 213, 213, 235, 235, 264, 264, 270, 270, 274, 274], "A": [90, 90, 90, 90, 108, 108, 162, 162, 162, 162, 190, 190, 190, 190, 214, 214, 219, 219, 265, 265, 275, 275, 275, 275]}, "dispersion_cm-1": {"(ζ, 0, 0)": {"ζ = 0": [0, 0, 0, 93, 93, 96, 163, 163, 175, 178, 178, 182, 187, 187, 231, 233, 239, 239, 244, 244, 245, 247, 264, 264], "ζ = 1/8*": [25, 26, 49, 94, 97, 99, 164, 166, 171, 176, 178, 188, 189, 191, 233, 233, 233, 238, 244, 244, 247, 249, 264, 264], "ζ = 1/4*": [47, 49, 92, 97, 98, 114, 163, 167, 171, 178, 179, 192, 197, 199, 224, 233, 236, 239, 245, 245, 250, 252, 263, 264], "ζ = 3/8*": [62, 69, 96, 99, 121, 130, 157, 169, 174, 179, 180, 195, 201, 209, 217, 232, 234, 245, 246, 247, 249, 256, 262, 262], "ζ = 1/2": [67, 80, 92, 100, 131, 139, 154, 170, 175, 178, 181, 197, 201, 213, 216, 232, 233, 246, 248, 248, 248, 257, 261, 261]}, "(ζ, ζ, 0)": {"ζ = 0": [0, 0, 0, 93, 93, 96, 163, 163, 175, 178, 178, 182, 187, 187, 231, 233, 239, 239, 244, 244, 245, 247, 264, 264], "ζ = 1/6*": [56, 60, 91, 98, 112, 113, 161, 169, 171, 178, 181, 193, 199, 202, 221, 233, 236, 240, 245, 246, 250, 254, 262, 264], "ζ = 1/4*": [77, 86, 96, 103, 121, 130, 152, 173, 174, 178, 186, 198, 202, 211, 212, 234, 237, 244, 246, 247, 247, 259, 261, 262], "ζ = 1/3*": [90, 90, 105, 105, 121, 128, 149, 175, 175, 185, 185, 201, 201, 209, 212, 236, 241, 241, 246, 246, 246, 261, 261, 262], "ζ = 1/2": [67, 80, 92, 100, 131, 139, 154, 170, 175, 178, 181, 197, 201, 213, 216, 232, 233, 246, 248, 248, 248, 257, 261, 261]}, "(0, 0, ζ)": {"ζ = 0": [0, 0, 0, 93, 93, 96, 163, 163, 175, 178, 178, 182, 187, 187, 231, 233, 239, 239, 244, 244, 245, 247, 264, 264], "ζ = 1/8*": [24, 24, 58, 96, 96, 97, 161, 161, 174, 176, 176, 185, 186, 186, 230, 232, 232, 234, 248, 248, 248, 249, 269, 269], "ζ = 1/4*": [48, 48, 98, 100, 102, 102, 157, 157, 173, 173, 177, 183, 183, 193, 217, 217, 227, 235, 255, 256, 258, 258, 275, 275], "ζ = 3/8*": [71, 71, 101, 101, 102, 112, 156, 156, 168, 168, 184, 184, 197, 203, 203, 203, 222, 231, 262, 262, 268, 268, 278, 278], "ζ = 1/2": [90, 90, 90, 90, 108, 108, 162, 162, 162, 162, 190, 190, 190, 190, 214, 214, 219, 219, 265, 265, 275, 275, 275, 275]}}, "density_of_states": {"bin_width_cm-1": 20, "percent_of_modes": [0, 0, 1, 2, 9, 8, 5, 1, 12, 16, 10, 9, 11, 16]}, "mean_frequency_cm-1": 190, "mean_frequency_by_element_cm-1": {"Co": 210, "Pt": 127}, "debye_temperature_of_the_mean_frequency_K": 364, "widest_gap_cm-1": 10, "branch_groups": [{"branches": 6, "range_cm-1": [0, 139], "kinetic_energy_percent": {"Pt": 77, "Co": 23}}, {"branches": 18, "range_cm-1": [149, 278], "kinetic_energy_percent": {"Co": 92}}], "zero_point_energy_meV_per_atom": 35.3, "vibrational_free_energy_meV_per_atom": {"50 K": 35, "100 K": 32, "200 K": 17, "298 K": -9, "600 K": -131, "1000 K": -353}, "vibrational_entropy_J_per_K_mol_atoms": {"50 K": 2.0, "100 K": 8.4, "200 K": 20.9, "298 K": 29.8, "600 K": 46.5, "1000 K": 59.1}, "isochoric_heat_capacity_J_per_K_mol_atoms": {"50 K": 5.0, "100 K": 14.0, "200 K": 21.2, "298 K": 23.1, "600 K": 24.5, "1000 K": 24.8}, "isochoric_specific_heat_at_298_K_J_per_g_K": 0.249, "mean_on_site_force_constant_N_per_m": {"Co": 162, "Pt": 218}, "rms_displacement_along_one_axis_at_298_K_Å": {"Co": 0.065, "Pt": 0.06}, "rms_displacement_along_one_axis_at_0_K_Å": {"Co": 0.039, "Pt": 0.028}, "rms_displacement_by_axis_at_298_K_Å": {"Co": {"c": 0.063, "perpendicular to c": 0.066}, "Pt": {"c": 0.064, "perpendicular to c": 0.058}}}, "structure": {"cell": {"a": 5.194, "c": 4.108}, "sites": [["Co", "6h", 0.8433, 0.6866, 0.25], ["Pt", "2c", "1/3", "2/3", 0.25]], "relaxed_in": "r²SCAN", "starting_structure": "a calculated one from the Materials Project"}, "ground_state": {"method": "r²SCAN", "program": "dft", "energy_above_hull_meV_per_atom": 0, "magnetic_order": "ferromagnetic"}, "notes_on_the_results": {"notes": ["The zone's boundary is listed only where a wave doubles the cell. The softest mode there has 58% of its kinetic energy on Pt and 42% on Co, and moves the atoms mostly perpendicular to c.", "The forces are those of its calculated ferromagnetic order at 0 K."]}, "run_times": {"this_property": ["r²SCAN single point (8 atoms, 1,200 k-points, spin-polarised): 20 s on 4 vCPUs (AMD EPYC).", "r²SCAN single point, 14 runs (spin-polarised): from 49 s (8 atoms, 1,200 k-points) to 5.7 min (16 atoms, 600 k-points) on 16 vCPUs, summing to 35 min.", "phonopy, phonon spectrum and thermal properties from given force constants (8 atoms): 1 s on 4 vCPUs (Intel Xeon).", "phonopy, phonon density of states from given force constants (8 atoms): 2 s on 4 vCPUs (AMD EPYC).", "phonopy, phonon dispersion from given force constants (8 atoms): 1 s on 4 vCPUs (Intel Xeon).", "Together these used 9.4 vCPU-hours."]}}